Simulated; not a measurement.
{"formula": "Sc2Ni17C3", "space_group": "R-3m", "property": "relaxed structure and formation energy", "method": {"name": "r²SCAN", "program": "dft", "known_error": "On magnetic metals in our tests, it missed measured formation enthalpies by 0.08 eV per atom and volumes by 2% on average. Its competing phases and elements may have used any of our builds. Put on one zero, their energies agreed within 0.13 meV per atom in nine of ten, but about one magnetic run in fifty ended in another state."}, "notes": ["The hull is built from a list of measured and predicted phases of these elements, in the same method. Most of those were relaxed by a learned potential and then loosely by DFT, which in a few left the potential's cell as it was.", "In our tests the cohesive energies of 22 transition metals missed by 0.4 eV per atom on average, and a compound carries its elements' errors in proportion.", "The states at the Fermi level are averaged over about 0.1 eV.", "A label such as Ni1 counts that element's sites, in the structure's order.", "The formation energy is relative to hcp Sc (ferromagnetic in r²SCAN, unlike the real metal; the moments lower that metal by about 40 meV per Sc atom), ferromagnetic fcc Ni and graphite.", "Our list of phases has no other structure of this formula, so none was compared."], "caution": "Some of these results are doubtful; see the notes after them.", "structure": {"cell": {"a": 8.32, "c": 12.209}, "sites": [["Sc", "6c", 0, 0, 0.3239], ["Ni", "6c", 0, 0, 0.0984], ["Ni", "9d", 0.5, 0, 0.5], ["Ni", "18f", 0.2844, 0, 0], ["Ni", "18h", 0.1645, 0.8355, 0.1847], ["C", "9e", 0.5, 0, 0]], "relaxed_in": "r²SCAN", "before_relaxation": {"source": "a guess, made by putting other elements into a known structure and scaling its cell", "space_group": "R-3m", "cell": {"a": 8.418, "c": 12.144}, "sites": [["Sc", "6c", 0, 0, 0.3421], ["Ni", "6c", 0, 0, 0.0952], ["Ni", "9d", 0.5, 0, 0.5], ["Ni", "18f", 0.2841, 0, 0], ["Ni", "18h", 0.163, 0.837, 0.1801], ["C", "9e", 0.5, 0, 0]]}}, "values": {"formation_energy_eV_per_atom": -0.068, "energy_above_hull_meV_per_atom": 82, "cohesive_energy_eV_per_atom": 5.07, "band_gap_eV": 0.0, "states_at_fermi_level_per_eV_per_atom": 0.77, "unenhanced_sommerfeld_coefficient_mJ_per_K2_per_mol_of_atoms": 1.81, "density_g_per_cm3": 7.65, "volume_Å3_per_atom": 11.09, "magnetic_order": "antiferromagnetic", "kind_of_order_is_decided_in_this_method": true, "net_moment_μB_per_formula_unit": 0.0, "dimensions_of_bonding": 3, "is_polar": false, "nearest_neighbours_Å": {"Ni–C": 1.79, "Ni–Ni": 2.37, "Sc–C": 2.4}, "neighbours": {"Sc": "3 C at 2.40 Å and 16 Ni at 2.75 to 3.11 Å", "Ni1": "13 Ni at 2.40 to 2.65 Å and 1 Sc at 2.75 Å", "Ni2": "10 Ni (4 at 2.38, 4 at 2.40 and 2 at 2.54 Å) and 2 Sc at 3.08 Å", "Ni3": "1 C at 1.79 Å, 10 Ni at 2.37 to 2.65 Å and 2 Sc at 3.00 Å", "Ni4": "1 C at 1.81 Å, 9 Ni at 2.40 to 2.59 Å and 2 Sc at 2.92 and 3.11 Å", "C": "4 Ni (2 at 1.79 and 2 at 1.81 Å) and 2 Sc at 2.40 Å [CNi₄Sc₂ octahedron, angles 86 to 94°]"}, "lowest_mixture_of_other_formulas": [{"formula": "Sc4Ni13C4", "space_group": "Cmmm", "share_of_atoms": 0.477, "formation_energy_eV_per_atom": -0.314, "structure_is_by_analogy": true}, {"formula": "Ni", "share_of_atoms": 0.477}, {"formula": "C", "share_of_atoms": 0.045}], "energy_above_that_mixture_meV_per_atom": 82}, "notes_on_the_results": {"notes": ["DFT reaches this structure both by itself and after a learned potential has taken the relaxation's first steps. No distortion of lower symmetry was looked for, except any that an order of spins or orbitals brings, so the crystal may be unstable against one.", "Through its 3 C, Sc shares corners with 3 Sc (Sc–C–Sc 180°). That count leaves out Ni.", "DFT often gives a metal weak moments that the real one lacks, so this one's may not be real."]}, "run_times": {"relaxation_and_ground_state": ["The learned potential PET-OMat, first guess at the structure, which DFT may not use (22 atoms): 9 s on 4 vCPUs (Intel Xeon).", "r²SCAN single point, 3 runs (22 atoms): from 29 s (175 k-points, light settings) to 41 s (50 k-points, spin-polarised) on 4 vCPUs (Intel Xeon), summing to 1.8 min.", "r²SCAN single point, 13 runs (spin-polarised): from 15 s (22 atoms, 175 k-points, light settings) to 4.8 min (44 atoms, 98 k-points, light settings) on 16 vCPUs (Intel Xeon), summing to 17 min.", "r²SCAN relaxation, 3 runs (22 atoms, spin-polarised, 6 steps): from 38 s to 43 s (both of those: 80 k-points) on 16 vCPUs (Intel Xeon), summing to 2.0 min.", "r²SCAN single point with band energies (44 atoms, 200 k-points, bands at 65 k-points, spin-polarised): 4.4 min on 16 vCPUs (Intel Xeon).", "Together these used 6.4 vCPU-hours."]}}